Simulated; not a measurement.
{"formula": "Cs2AgTaS4", "space_group": "Fddd", "property": "phonon spectrum", "method": {"name": "harmonic phonons by finite displacements in r²SCAN+rVV10", "program": "The DFT code for the forces and phonopy 4.13 for the interpolation, with our own scripts for the force constants and sums", "known_error": "In our tests of r²SCAN on insulators without moments, the highest optical frequency at Γ, without any longitudinal shift, was typically 1.3% from the measured one (91 crystals) and the entropy at 298 K 1.2% (62), with nine in ten within about 6 and 4%, but one soft polar mode was 30% too low."}, "notes": ["The force constants are from frozen waves at 5 distinct wavevectors, on a superlattice that is at least 11 Å across.", "The LO–TO splitting is from Born charges and ε∞ found by perturbation theory with r²SCAN.", "The sums over the modes are given whether or not the crystal survives to each temperature, and leave out anharmonicity and thermal expansion.", "An instability between the calculated wavevectors could be missed, as could a weak one to a uniform strain.", "The Debye temperature is that of a Debye spectrum with the same mean frequency, and can lie far from the usual one, which rests on the sound waves.", "The dispersion's lines are in the reciprocal axes of the conventional cell, and run from Γ up to the wave that doubles the primitive cell. A point with * is interpolated, which is least sure for the lowest branches, and can make a real mode imaginary. At ζ = 0 the longitudinal modes have their shift for that direction.", "Wavevectors q are in the reciprocal axes of the conventional cell. After ≡ comes the shortest equivalent one.", "The values leave out spin–orbit coupling.", "The remaining notes are on the crystal's structure and ground state.", "r²SCAN+rVV10 puts Cu's and Ag's filled d levels too high, so such a compound's gap is typically 0.6 to 1.1 eV too narrow, and can close."], "structure": {"origin_choice": 2, "cell": {"a": 5.954, "b": 14.031, "c": 24.372}, "sites": [["Cs", "16g", 0.125, 0.125, 0.4452], ["Ag", "8a", 0.125, 0.125, 0.125], ["Ta", "8b", 0.125, 0.125, 0.625], ["S", "32h", 0.0907, 0.2789, 0.9297]], "relaxed_in": "r²SCAN+rVV10", "starting_structure": "a measured one from the Crystallography Open Database"}, "values": {"has_imaginary_modes": false, "highest_frequency_cm-1": 428, "optical_frequencies_at_gamma_cm-1": [15, 23, 26, 38, 40, 40, 40, 51, 59, 62, 65, 66, 68, 70, 71, 74, 76, 77, 79, 83, 87, 136, 137, 149, 149, 153, 156, 168, 172, 199, 202, 202, 202, 246, 246, 253, 253, 397, 402, 403, 407, 408, 420, 427, 428], "frequencies_at_zone_boundary_cm-1": {"q = (0, 0, 1)": [9, 9, 18, 18, 30, 30, 31, 31, 41, 41, 54, 54, 61, 61, 65, 65, 71, 71, 78, 78, 85, 85, 85, 85, 136, 136, 149, 149, 154, 154, 170, 170, 202, 202, 202, 202, 246, 246, 253, 253, 398, 398, 407, 407, 420, 420, 427, 427], "q = (1, 0, 0) ≡ (0, 1, 1)": [20, 20, 32, 32, 33, 33, 43, 43, 44, 44, 54, 54, 56, 56, 67, 67, 71, 71, 73, 73, 78, 78, 88, 88, 137, 137, 147, 147, 155, 155, 168, 168, 199, 199, 205, 205, 247, 247, 253, 253, 403, 403, 407, 407, 419, 419, 427, 427], "q = (0, 1, 0)": [25, 25, 27, 27, 40, 40, 41, 41, 45, 45, 47, 47, 60, 60, 67, 67, 68, 68, 74, 74, 78, 78, 88, 88, 137, 137, 147, 147, 155, 155, 168, 168, 199, 199, 205, 205, 247, 247, 253, 253, 402, 402, 410, 410, 417, 417, 427, 427], "q = (1/2, 1/2, 1/2)": [26, 29, 32, 34, 35, 38, 41, 42, 47, 49, 54, 57, 58, 61, 66, 69, 71, 72, 76, 77, 97, 98, 104, 105, 112, 112, 145, 146, 151, 151, 162, 164, 205, 206, 206, 208, 243, 245, 257, 257, 405, 406, 407, 411, 411, 419, 426, 427]}, "dispersion_cm-1": {"(ζ, 0, 0)": {"ζ = 0": [0, 0, 0, 15, 23, 26, 38, 40, 40, 44, 51, 59, 62, 65, 66, 70, 71, 73, 74, 76, 77, 79, 83, 87, 137, 137, 149, 149, 153, 156, 168, 172, 199, 202, 202, 202, 246, 253, 253, 253, 402, 403, 407, 408, 419, 420, 427, 428], "ζ = 1/2*": [22, 28, 31, 34, 35, 38, 41, 44, 49, 49, 56, 58, 60, 60, 63, 65, 70, 73, 78, 78, 97, 98, 103, 105, 112, 112, 145, 146, 150, 152, 162, 165, 205, 205, 206, 209, 243, 245, 257, 257, 404, 405, 409, 410, 414, 417, 426, 427], "ζ = 1": [20, 20, 32, 32, 33, 33, 43, 43, 44, 44, 54, 54, 56, 56, 67, 67, 71, 71, 73, 73, 78, 78, 88, 88, 137, 137, 147, 147, 155, 155, 168, 168, 199, 199, 205, 205, 247, 247, 253, 253, 403, 403, 407, 407, 419, 419, 427, 427]}, "(0, ζ, 0)": {"ζ = 0": [0, 0, 0, 15, 23, 26, 38, 40, 40, 42, 51, 59, 62, 65, 66, 68, 70, 71, 74, 76, 79, 83, 87, 90, 136, 137, 149, 149, 153, 156, 168, 172, 199, 202, 202, 205, 246, 246, 253, 253, 397, 402, 407, 408, 420, 420, 427, 428], "ζ = 1/2*": [13, 19, 23, 28, 31, 33, 34, 40, 43, 43, 50, 54, 61, 64, 65, 68, 71, 72, 72, 75, 76, 85, 87, 88, 136, 137, 148, 148, 154, 156, 168, 170, 199, 201, 203, 205, 246, 247, 253, 253, 398, 404, 406, 412, 417, 420, 427, 428], "ζ = 1": [25, 25, 27, 27, 40, 40, 41, 41, 45, 45, 47, 47, 60, 60, 67, 67, 68, 68, 74, 74, 78, 78, 88, 88, 137, 137, 147, 147, 155, 155, 168, 168, 199, 199, 205, 205, 247, 247, 253, 253, 402, 402, 410, 410, 417, 417, 427, 427]}, "(0, 0, ζ)": {"ζ = 0": [0, 0, 0, 15, 23, 26, 38, 40, 40, 40, 52, 59, 62, 65, 66, 68, 70, 71, 74, 77, 79, 83, 87, 89, 136, 137, 149, 150, 153, 156, 168, 172, 202, 202, 202, 202, 246, 246, 253, 253, 397, 402, 403, 408, 420, 421, 427, 428], "ζ = 1/2*": [6, 6, 16, 17, 21, 27, 36, 38, 40, 41, 52, 59, 62, 62, 65, 66, 69, 73, 77, 78, 79, 84, 87, 88, 136, 137, 149, 150, 153, 156, 168, 171, 202, 202, 202, 202, 246, 246, 253, 253, 397, 400, 405, 408, 420, 421, 427, 428], "ζ = 1": [9, 9, 18, 18, 30, 30, 31, 31, 41, 41, 54, 54, 61, 61, 65, 65, 71, 71, 78, 78, 85, 85, 85, 85, 136, 136, 149, 149, 154, 154, 170, 170, 202, 202, 202, 202, 246, 246, 253, 253, 398, 398, 407, 407, 420, 420, 427, 427]}}, "density_of_states": {"bin_width_cm-1": 25, "percent_of_modes": [3, 17, 18, 11, 2, 7, 8, 0, 8, 4, 4, 0, 0, 0, 0, 0, 12, 4]}, "mean_frequency_cm-1": 160, "mean_frequency_by_element_cm-1": {"Cs": 54, "Ag": 83, "Ta": 150, "S": 234}, "debye_temperature_of_the_mean_frequency_K": 307, "widest_gap_cm-1": 140, "branch_groups": [{"branches": 24, "range_cm-1": [0, 105], "kinetic_energy_percent": {"Cs": 50, "S": 19, "Ag": 17, "Ta": 15}}, {"branches": 2, "range_cm-1": [112, 137], "kinetic_energy_percent": {"Ag": 64, "Ta": 24, "S": 12}}, {"branches": 6, "range_cm-1": [145, 172], "kinetic_energy_percent": {"S": 86}}, {"branches": 4, "range_cm-1": [199, 210], "kinetic_energy_percent": {"S": 92}}, {"branches": 4, "range_cm-1": [243, 257], "kinetic_energy_percent": {"S": 91}}, {"branches": 8, "range_cm-1": [397, 428], "kinetic_energy_percent": {"S": 85, "Ta": 15}}], "zero_point_energy_meV_per_atom": 29.8, "vibrational_free_energy_meV_per_atom": {"50 K": 28, "100 K": 20, "200 K": -7, "298 K": -45, "600 K": -203, "1000 K": -472}, "vibrational_entropy_J_per_K_mol_atoms": {"50 K": 9.3, "100 K": 19.0, "200 K": 32.4, "298 K": 41.3, "600 K": 58.1, "1000 K": 70.6}, "isochoric_heat_capacity_J_per_K_mol_atoms": {"50 K": 11.3, "100 K": 16.8, "200 K": 21.5, "298 K": 23.1, "600 K": 24.4, "1000 K": 24.8}, "isochoric_specific_heat_at_298_K_J_per_g_K": 0.271, "mean_on_site_force_constant_N_per_m": {"Cs": 27, "Ag": 66, "Ta": 443, "S": 134}, "rms_displacement_along_one_axis_at_298_K_Å": {"Cs": 0.182, "Ag": 0.182, "Ta": 0.125, "S": 0.157}, "rms_displacement_along_one_axis_at_0_K_Å": {"Cs": 0.053, "Ag": 0.054, "Ta": 0.036, "S": 0.06}, "rms_displacement_by_axis_at_298_K_Å": {"Cs": {"a": 0.203, "b": 0.181, "c": 0.161}, "Ag": {"a": 0.109, "b": 0.186, "c": 0.23}, "Ta": {"a": 0.1, "b": 0.133, "c": 0.138}, "S": {"a": 0.133, "b": 0.166, "c": 0.168}}}, "ground_state": {"method": "r²SCAN+rVV10", "program": "dft", "energy_above_hull_meV_per_atom": 0, "magnetic_order": "none"}, "notes_on_the_results": {"notes": ["The optical frequencies at Γ are without the shift of the longitudinal modes, which takes none above the highest.", "The zone's boundary is listed only where a wave doubles the cell. The softest mode there has 40% of its kinetic energy on Cs, 26% on Ta, 19% on S and 15% on Ag."]}, "run_times": {"this_property": ["r²SCAN+rVV10 single point (16 atoms, 40 k-points): 25 s on 4 vCPUs (AMD EPYC).", "r²SCAN+rVV10 single point, 59 runs: from 12 s (16 atoms, 40 k-points) to 39 s (32 atoms, 20 k-points) on 16 vCPUs, summing to 26 min.", "r²SCAN DFPT permittivity and Born charges with their ground state (16 atoms, 48 k-points, further k-points of its own for the field's response): 20 s on 16 vCPUs (AMD EPYC).", "phonopy, phonon spectrum and thermal properties from given force constants (16 atoms): 5 s on 4 vCPUs (AMD EPYC).", "phonopy, phonon density of states from given force constants (16 atoms): 3 s on 4 vCPUs (AMD EPYC).", "phonopy, phonon dispersion from given force constants (16 atoms): 2 s on 4 vCPUs (AMD EPYC).", "Together these used 7.0 vCPU-hours."]}}